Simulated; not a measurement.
{"material": "amorphous Ti₀.₆Mg₀.₄O₁.₆ on GaN", "family": "amorphous insulators on GaN and silicon carbide", "design": {"channel": "GaN", "host": "Ti", "guest": "Mg", "share": 0.4, "nitrogen": 0}, "what": "one cell of amorphous Ti₀.₆Mg₀.₄O₁.₆", "formula": "Mg17Ti26O69", "method": "Quenched from the melt with the learned potential PET-MAD, which also gave the vibrations, and relaxed with its cell in r²SCAN (our DFT code). The gap with vibrations is from one snapshot, so its difference from the gap at rest is noisy. A gap is at Γ. It passes over one filled level for every 20 anions, and up to as many empty ones that are spread over fewer than ten atoms. The optical permittivity is from r²SCAN in VASP.", "check_against_measurements": {"summary": "Barriers for holes were compared with 18 photoemission values from three groups, mostly of simple oxides on GaN. A change of insulator within one group's values was 0.63 eV off, against 1.03 eV for predicting no change, but among the metal oxides alone it was hardly better than predicting no change. Barriers for electrons failed the same check (1.6 eV off, no better than no change), and oxynitrides, the interface's own dipole and the other properties are unchecked.", "properties": {"barrier for holes": {"bar": "missed, with an error in a change of 0.63 eV, where 0.5 was allowed and predicting no change gives 1.03", "least_change_taken_as_resolved": "0.65 eV"}}, "failed": {"barrier for electrons": "an error in a change of 1.63 eV, against a bar of 0.50 and 1.60 for predicting no change"}}, "caveats": ["The hybrid's gaps of these glasses can miss those of real films by about 2 eV either way. Silica's is 9.9 eV against a measured 8.9 (Afanas'ev and Stesmans, 2000), and MgO's barriers on GaN are 2.3 eV for holes and 0.1 for electrons, against a measured 1.2 and 2.8 (Supardan and colleagues, 2019)."], "caution": "Some of these results are doubtful; see the notes after them.", "quench_ps": 14.4, "partly_crystallised": false, "density_g_cm3": 3.16, "optical_permittivity_zz": 3.959, "gap_ev": {"r2scan": 3.673, "hse06": 4.911, "dielectric_dependent_pbe0": 5.708, "dielectric_dependent_pbe0_with_vibrations": 5.46}, "cations": {"Mg": {"anions_around": 5.059, "median_bond_angstrom": 2.036}, "Ti": {"anions_around": 5.154, "median_bond_angstrom": 1.899}}, "largest_force_left_ev_angstrom": 0.05, "structure_from_learned_potential": {"lattice_angstrom": [[11.325, 0.0, 0.0], [0.0, 11.325, 0.0], [0.0, 0.0, 11.325]], "sites_fractional": [["O", 0.4836, 0.5501, 0.2385], ["O", 0.7825, 0.7555, 0.4685], ["O", 0.9319, 0.0271, 0.7643], ["Ti", 0.7892, 0.1805, 0.3266], ["O", 0.9178, 0.6696, 0.099], ["Ti", 0.0994, 0.9059, 0.1002], ["Ti", 0.9962, 0.6749, 0.9634], ["O", 0.2236, 0.8346, 0.8399], ["Ti", 0.0793, 0.9063, 0.7934], ["Ti", 0.1394, 0.3053, 0.4779], ["O", 0.7978, 0.0411, 0.9556], ["O", 0.9844, 0.1994, 0.0714], ["O", 0.6889, 0.6525, 0.2419], ["O", 0.3408, 0.1854, 0.9467], ["O", 0.8171, 0.3313, 0.3589], ["Ti", 0.3955, 0.2048, 0.3081], ["Mg", 0.1777, 0.325, 0.7206], ["Ti", 0.9365, 0.4229, 0.8442], ["O", 0.8495, 0.5935, 0.8926], ["Ti", 0.3124, 0.8057, 0.9858], ["O", 0.514, 0.818, 0.2892], ["Mg", 0.9843, 0.7081, 0.2591], ["Mg", 0.7594, 0.6001, 0.0724], ["Ti", 0.2541, 0.6897, 0.249], ["O", 0.996, 0.399, 0.4858], ["O", 0.0972, 0.2033, 0.5842], ["O", 0.6708, 0.1054, 0.4018], ["O", 0.1642, 0.9986, 0.4247], ["Mg", 0.4273, 0.2822, 0.5817], ["O", 0.1204, 0.051, 0.2007], ["O", 0.6081, 0.3227, 0.611], ["O", 0.3172, 0.2188, 0.7045], ["Mg", 0.0005, 0.1404, 0.8947], ["O", 0.0425, 0.3035, 0.8256], ["O", 0.3973, 0.9845, 0.7616], ["O", 0.833, 0.2128, 0.5645], ["Ti", 0.654, 0.7591, 0.5982], ["O", 0.9384, 0.6736, 0.6436], ["Mg", 0.5714, 0.9714, 0.3652], ["O", 0.1293, 0.5915, 0.2301], ["O", 0.6979, 0.4314, 0.111], ["Mg", 0.4476, 0.7722, 0.4505], ["O", 0.66, 0.0426, 0.7198], ["O", 0.7318, 0.4889, 0.4995], ["O", 0.5735, 0.655, 0.5013], ["Ti", 0.3047, 0.1047, 0.8115], ["Ti", 0.5629, 0.7717, 0.8984], ["Mg", 0.959, 0.4262, 0.3175], ["Mg", 0.9588, 0.1001, 0.6072], ["O", 0.027, 0.9785, 0.985], ["O", 0.5208, 0.2979, 0.2657], ["O", 0.9289, 0.9717, 0.4952], ["Ti", 0.7494, 0.6169, 0.3909], ["O", 0.0947, 0.2978, 0.3053], ["Mg", 0.6659, 0.1634, 0.5744], ["Ti", 0.0218, 0.9668, 0.3558], ["O", 0.1504, 0.0647, 0.8097], ["O", 0.6028, 0.6782, 0.033], ["O", 0.8925, 0.5851, 0.3421], ["O", 0.6982, 0.6331, 0.6955], ["O", 0.4445, 0.4007, 0.0437], ["O", 0.0277, 0.7912, 0.4157], ["O", 0.8331, 0.3345, 0.9306], ["O", 0.4044, 0.6827, 0.8835], ["Ti", 0.7816, 0.9719, 0.8204], ["Mg", 0.2867, 0.9952, 0.227], ["O", 0.938, 0.4194, 0.1464], ["O", 0.9697, 0.8837, 0.2061], ["O", 0.309, 0.2334, 0.4426], ["O", 0.4716, 0.8739, 0.9695], ["O", 0.5121, 0.5004, 0.7466], ["Ti", 0.1171, 0.2145, 0.1713], ["O", 0.0829, 0.8651, 0.6414], ["Mg", 0.887, 0.0508, 0.1121], ["O", 0.5799, 0.8931, 0.5195], ["Ti", 0.8496, 0.3716, 0.5451], ["O", 0.2832, 0.4233, 0.8446], ["O", 0.5361, 0.8074, 0.7215], ["Ti", 0.524, 0.9783, 0.6556], ["O", 0.2017, 0.8366, 0.2583], ["O", 0.1829, 0.344, 0.074], ["O", 0.4833, 0.1071, 0.5674], ["Ti", 0.9277, 0.8084, 0.5496], ["Ti", 0.83, 0.3206, 0.0886], ["O", 0.2696, 0.9395, 0.0605], ["O", 0.7978, 0.8441, 0.6696], ["Mg", 0.3196, 0.0493, 0.4965], ["O", 0.1353, 0.7529, 0.034], ["Ti", 0.8328, 0.6969, 0.7617], ["O", 0.4159, 0.0447, 0.3335], ["O", 0.764, 0.1871, 0.1638], ["O", 0.719, 0.822, 0.8756], ["O", 0.3446, 0.8795, 0.551], ["O", 0.0574, 0.5284, 0.9315], ["Ti", 0.3743, 0.5542, 0.7897], ["Mg", 0.0893, 0.4852, 0.0975], ["Ti", 0.5358, 0.6959, 0.1868], ["Mg", 0.308, 0.5452, 0.5201], ["O", 0.9656, 0.7921, 0.8482], ["Mg", 0.1896, 0.8286, 0.4867], ["O", 0.4487, 0.4493, 0.5186], ["Ti", 0.584, 0.4795, 0.5949], ["O", 0.3612, 0.7095, 0.1228], ["O", 0.2996, 0.6779, 0.4074], ["O", 0.2115, 0.4128, 0.5707], ["Ti", 0.5447, 0.4197, 0.1663], ["Mg", 0.3456, 0.8065, 0.7135], ["O", 0.9208, 0.0901, 0.3014], ["O", 0.315, 0.636, 0.6669], ["Ti", 0.3139, 0.3364, 0.9805], ["O", 0.2946, 0.1886, 0.1924], ["O", 0.8766, 0.4277, 0.6976]]}, "structure_after_r2scan": {"lattice_angstrom": [[11.242, -0.103, -0.003], [-0.103, 11.338, -0.041], [-0.003, -0.041, 11.389]], "sites_fractional": [["O", 0.4749, 0.5532, 0.2363], ["O", 0.7843, 0.7545, 0.4689], ["O", 0.9351, 0.0224, 0.7623], ["Ti", 0.783, 0.1776, 0.3185], ["O", 0.9191, 0.6643, 0.0991], ["Ti", 0.0981, 0.9045, 0.0993], ["Ti", 0.9948, 0.6729, 0.9625], ["O", 0.2255, 0.8398, 0.8416], ["Ti", 0.08, 0.9068, 0.7915], ["Ti", 0.1401, 0.3035, 0.4784], ["O", 0.8011, 0.0482, 0.949], ["O", 0.9855, 0.2004, 0.0696], ["O", 0.6868, 0.6496, 0.2427], ["O", 0.3387, 0.1882, 0.9482], ["O", 0.8176, 0.3234, 0.3644], ["Ti", 0.3962, 0.2043, 0.3088], ["Mg", 0.1776, 0.3213, 0.7206], ["Ti", 0.9374, 0.4221, 0.8433], ["O", 0.8479, 0.5951, 0.8906], ["Ti", 0.312, 0.8088, 0.9871], ["O", 0.5134, 0.8181, 0.2909], ["Mg", 0.9882, 0.7035, 0.2589], ["Mg", 0.7571, 0.6008, 0.0721], ["Ti", 0.2599, 0.6856, 0.2505], ["O", 0.9974, 0.3963, 0.4878], ["O", 0.1005, 0.1997, 0.5834], ["O", 0.6685, 0.1068, 0.4031], ["O", 0.1683, 0.9972, 0.4166], ["Mg", 0.4291, 0.2834, 0.5826], ["O", 0.1138, 0.0495, 0.2008], ["O", 0.6104, 0.3254, 0.612], ["O", 0.3192, 0.2188, 0.7057], ["Mg", 0.9981, 0.1379, 0.895], ["O", 0.0393, 0.3007, 0.824], ["O", 0.3983, 0.9867, 0.7606], ["O", 0.8342, 0.2152, 0.5782], ["Ti", 0.655, 0.7612, 0.5978], ["O", 0.9401, 0.6739, 0.641], ["Mg", 0.5693, 0.9713, 0.3666], ["O", 0.1317, 0.5894, 0.2289], ["O", 0.6967, 0.4332, 0.1128], ["Mg", 0.4492, 0.7709, 0.4519], ["O", 0.6628, 0.0425, 0.7168], ["O", 0.7336, 0.4893, 0.4991], ["O", 0.5737, 0.6547, 0.5016], ["Ti", 0.3067, 0.1061, 0.8124], ["Ti", 0.5618, 0.7734, 0.8982], ["Mg", 0.9573, 0.422, 0.3202], ["Mg", 0.9581, 0.1008, 0.6086], ["O", 0.0238, 0.9767, 0.9868], ["O", 0.5212, 0.3017, 0.2663], ["O", 0.9322, 0.9729, 0.4946], ["Ti", 0.75, 0.6156, 0.3911], ["O", 0.0933, 0.2945, 0.3064], ["Mg", 0.666, 0.1659, 0.5756], ["Ti", 0.0193, 0.9657, 0.3522], ["O", 0.1509, 0.0664, 0.8113], ["O", 0.6034, 0.6829, 0.0339], ["O", 0.8929, 0.5819, 0.3416], ["O", 0.697, 0.6335, 0.6931], ["O", 0.4474, 0.4035, 0.0412], ["O", 0.0267, 0.7911, 0.4151], ["O", 0.8296, 0.3387, 0.93], ["O", 0.403, 0.685, 0.885], ["Ti", 0.7813, 0.9721, 0.8172], ["Mg", 0.2786, 0.9941, 0.2374], ["O", 0.9373, 0.4169, 0.1497], ["O", 0.9723, 0.8757, 0.2078], ["O", 0.3117, 0.2341, 0.4432], ["O", 0.4741, 0.8777, 0.9682], ["O", 0.51, 0.5035, 0.7466], ["Ti", 0.1179, 0.2149, 0.1711], ["O", 0.0874, 0.865, 0.6401], ["Mg", 0.8862, 0.054, 0.107], ["O", 0.5818, 0.8926, 0.519], ["Ti", 0.8492, 0.3712, 0.5483], ["O", 0.2807, 0.4239, 0.8449], ["O", 0.5351, 0.8086, 0.72], ["Ti", 0.5236, 0.9784, 0.6541], ["O", 0.2035, 0.8299, 0.2602], ["O", 0.186, 0.3466, 0.0781], ["O", 0.4849, 0.1083, 0.5688], ["Ti", 0.9312, 0.81, 0.5492], ["Ti", 0.8263, 0.3224, 0.0864], ["O", 0.2694, 0.9395, 0.0673], ["O", 0.8002, 0.8433, 0.6691], ["Mg", 0.3196, 0.0513, 0.4982], ["O", 0.1351, 0.7527, 0.0311], ["Ti", 0.8349, 0.6956, 0.7589], ["O", 0.4157, 0.0455, 0.3356], ["O", 0.7586, 0.1876, 0.157], ["O", 0.7202, 0.8238, 0.874], ["O", 0.346, 0.8811, 0.5501], ["O", 0.0565, 0.5265, 0.9317], ["Ti", 0.3723, 0.5563, 0.7902], ["Mg", 0.0877, 0.4843, 0.0969], ["Ti", 0.536, 0.6978, 0.1866], ["Mg", 0.3093, 0.5454, 0.5232], ["O", 0.969, 0.7895, 0.8463], ["Mg", 0.1924, 0.8278, 0.4786], ["O", 0.45, 0.4498, 0.52], ["Ti", 0.5858, 0.4824, 0.5967], ["O", 0.3617, 0.7125, 0.1211], ["O", 0.3, 0.6766, 0.4106], ["O", 0.214, 0.4098, 0.5726], ["Ti", 0.5424, 0.4238, 0.1678], ["Mg", 0.3428, 0.8083, 0.7125], ["O", 0.9094, 0.0807, 0.2948], ["O", 0.3128, 0.6373, 0.6691], ["Ti", 0.3139, 0.3394, 0.9796], ["O", 0.2923, 0.186, 0.1957], ["O", 0.8787, 0.4341, 0.6976]]}, "notes_on_the_results": {"known_limit": "Against 12 measured cases on GaN and SiC, ten of this method's conduction edges were within about 0.8 eV, as often high as low. MgO's was about 3 eV too low, and that of an oxide of Al and Ti 1.5 eV too high. So a change in the barrier for electrons between insulators was no better than predicting none. "}, "run_times": ["r²SCAN and HSE06 on the channel's crystal in our DFT code (4 atoms): 11 s on 16 vCPUs (Intel Xeon).", "melt, quench and vibrations of the glass with PET-MAD, 6 runs (112 atoms): 1,407 to 3,600 s each on 4 vCPUs (AMD EPYC, Intel Xeon).", "r²SCAN relaxation of the glass in our DFT code, 6 runs (112 atoms): 219 to 742 s each on 16 vCPUs (AMD EPYC, Intel Xeon).", "levels of the glass in our DFT code, once with HSE06 and twice with dielectric-dependent PBE0, 6 runs (112 atoms): 302 to 437 s each on 16 vCPUs (AMD EPYC).", "melt and quench of the insulator on the channel with PET-MAD, 10 runs (294 atoms): 836 to 1,898 s each on 16 vCPUs (AMD EPYC, Intel Xeon).", "r²SCAN relaxation of the stack in our DFT code, 10 runs (384 atoms): 339 to 1,080 s each on 16 vCPUs (AMD EPYC, Intel Xeon)."]}